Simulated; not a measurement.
{"formula": "Mn3Fe8Si5", "space_group": "Pm-3m", "property": "pair of antisites", "of": {"defect": "Mn and Si on each other's sites", "charge": 0}, "method": {"name": "r²SCAN supercell, relaxed in a fixed cell", "program": "dft", "known_error": "It wasn't checked against measurement; in our tests larger cells changed it by up to 0.52 eV, and may change it by more where the two atoms aren't neighbours or leave their sites."}, "notes": ["Two nearby atoms of unlike elements, from among Fe, Mn and Si, were exchanged in an antiferromagnetic supercell of 128 atoms that repeats every 11.1 Å, and all atoms were relaxed in the fixed cell.", "An element's sites are numbered in the order in which the structure lists them.", "The remaining notes are on the crystal's structure and ground state.", "r²SCAN puts the magnetic metals Cr, Fe and Co too low in energy beside many of their compounds, so one that has been made can seem unstable, most of all where that element is among its competing phases.", "r²SCAN can give a metal moments that are too large, or that the real one lacks, and can choose the wrong order."], "caution": "Some of these results are doubtful; see the notes after them.", "values": {"energy_to_exchange_two_nearby_atoms_eV": -0.01}, "structure": {"cell": {"a": 5.539}, "sites": [["Mn", "3c", 0, 0.5, 0.5], ["Fe", "8g", 0.2459, 0.2459, 0.2459], ["Si", "1a", 0, 0, 0], ["Si", "1b", 0.5, 0.5, 0.5], ["Si", "3d", 0.5, 0, 0]], "relaxed_in": "r²SCAN", "starting_structure": "a calculated one, made by putting other elements into a structure from the Materials Project or the Crystallography Open Database and relaxing it with the learned potential PET-OMat"}, "ground_state": {"method": "r²SCAN", "program": "dft", "energy_above_hull_meV_per_atom": 86, "magnetic_order": "antiferromagnetic"}, "notes_on_the_results": {"notes": ["Those differ slightly, which adds to the error of any difference between the runs, and can by itself fail a check.", "The cheapest pair is Mn–Si1 (3.91 Å), whose exchange takes −0.01 eV. Since that is below zero, the crystal is lower with some atoms exchanged than in this order.", "The mean distance to the atoms that were nearest to each site goes from 2.41 to 2.36 Å with Si on Mn's site (8 Fe) and from 2.36 to 2.42 Å with Mn on Si1's site (8 Fe).", "The exchanged atoms' moments: Mn +2.9 μB, against +2.9 on its own site. Each is counted in a sphere whose size follows the atom's shortest bond, so part of a change can come from that. It has a net moment of 1.02 μB.", "A learned potential (PET-OMat) gave DFT its first guesses, and found no other low minimum by pushing the atoms around this pair, leaving aside any in which it goes back. Also relaxed: Fe–Mn (2.40 Å), 0.24 eV higher; Fe–Mn (2.42 Å), 0.31 eV higher; Fe–Mn (2.41 Å), 0.39 eV higher; Mn–Si3 (2.77 Å), 0.90 eV higher. That comparison is only on the relaxation's coarser k-points. Further pairs were relaxed only with that potential, which puts Mn–Si2 (2.77 Å), Fe–Si1 (2.35 Å), Fe–Si1 (2.36 Å) and 5 more higher, though it can misrank them.", "The remaining notes are on the crystal's structure and ground state.", "In its magnetic order, a distortion shifts atoms by up to 0.02 Å, which is averaged out in the structure that is given."]}, "run_times": {"this_property": ["Choice of a supercell: 2 s on 16 vCPUs (AMD EPYC).", "The learned potential PET-OMat, relaxations of a supercell with an antisite pair (128 atoms, 13 defect positions): 33 s on 16 vCPUs (AMD EPYC).", "r²SCAN relaxation in a fixed cell, 2 runs (128 atoms, 3×3×3 k-mesh, spin-polarised, 5 steps): 15 to 25 s each on one H100 GPU.", "r²SCAN relaxation in a fixed cell, 5 runs (128 atoms, 3×3×3 k-mesh, spin-polarised): from 4.0 min (5 steps) to 26 min (9 steps) on 16 vCPUs, summing to 63 min.", "r²SCAN single point, 4 runs (128 atoms, spin-polarised): from 12 s (3×3×3 k-mesh) to 26 s (108 k-points) on one H100 GPU, summing to 62 s.", "r²SCAN single point, 7 runs (128 atoms, 3×3×3 k-mesh, spin-polarised): 4.1 to 11 min each on 16 vCPUs (AMD EPYC), summing to 52 min.", "r²SCAN single point, 2 runs (32 atoms, spin-polarised): 45 s (108 k-points) and 1.7 min (432 k-points) on 4 vCPUs (AMD EPYC).", "r²SCAN relaxation in a fixed cell (128 atoms, 3×3×3 k-mesh, spin-polarised, 5 steps): 6.0 min on one H100 GPU.", "Together these used 31 vCPU-hours and 7.6 min of an H100.", "Its runs, timed or not, include those on the perfect crystal."]}}